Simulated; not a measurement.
{"formula": "K2RuONCl5", "space_group": "Pnma", "property": "electric field gradients and quadrupole couplings", "method": {"name": "r²SCAN", "program": "dft", "known_error": "In our tests on 74 crystals, 83 quadrupole couplings of various elements lay typically 10% from the measured ones, and within 25% four times in five, though small ones can be far off."}, "notes": ["The gradients are for atoms at rest. Vzz is the tensor's principal value of largest size. A coupling is the size of eQVzz/h, for the isotope's tabulated quadrupole moment Q (Stone, IAEA, INDC(NDS)-0833, 2021). A site's number counts its element's sites in the structure's order.", "The remaining notes are on the crystal's structure and ground state.", "The gap of a halide in r²SCAN is typically 25 to 35% too narrow, by our tests."], "values": {"sites": {"K": {"Vzz_1e21_V_per_m2": 0.7, "asymmetry": 0.59, "isotope": "39K", "quadrupole_coupling_size_MHz": 1.03, "highest_NQR_line_MHz": 0.542}, "Ru": {"Vzz_1e21_V_per_m2": 4.05, "asymmetry": 0.19, "isotope": "101Ru", "quadrupole_coupling_size_MHz": 45.0, "highest_NQR_line_MHz": 13.4}, "O": {"Vzz_1e21_V_per_m2": 7.71, "asymmetry": 0.04, "isotope": "17O", "quadrupole_coupling_size_MHz": 4.77, "highest_NQR_line_MHz": 1.43}, "N": {"Vzz_1e21_V_per_m2": -2.91, "asymmetry": 0.02, "isotope": "14N", "quadrupole_coupling_size_MHz": 1.44, "highest_NQR_line_MHz": 1.09}, "Cl1": {"Vzz_1e21_V_per_m2": 18.2, "asymmetry": 0.05, "Vzz_axis": "towards a neighbouring Ru", "isotope": "35Cl", "quadrupole_coupling_size_MHz": 35.9, "highest_NQR_line_MHz": 18.0}, "Cl2": {"Vzz_1e21_V_per_m2": 19.2, "asymmetry": 0.06, "Vzz_axis": "towards a neighbouring Ru", "isotope": "35Cl", "quadrupole_coupling_size_MHz": 37.9, "highest_NQR_line_MHz": 19.0}, "Cl3": {"Vzz_1e21_V_per_m2": 13.4, "asymmetry": 0.1, "Vzz_axis": "towards a neighbouring Ru", "isotope": "35Cl", "quadrupole_coupling_size_MHz": 26.4, "highest_NQR_line_MHz": 13.2}, "Cl4": {"Vzz_1e21_V_per_m2": 18.5, "asymmetry": 0.04, "Vzz_axis": "towards a neighbouring Ru", "isotope": "35Cl", "quadrupole_coupling_size_MHz": 36.5, "highest_NQR_line_MHz": 18.2}}}, "structure": {"cell": {"a": 13.225, "b": 10.395, "c": 6.977}, "sites": [["K", "8d", 0.1458, 0.0013, 0.1446], ["Ru", "4c", 0.1071, 0.25, 0.674], ["O", "4c", 0.451, 0.25, 0.1091], ["N", "4c", 0.0089, 0.25, 0.5119], ["Cl", "4c", 0.0041, 0.25, 0.9554], ["Cl", "4c", 0.2227, 0.25, 0.4091], ["Cl", "4c", 0.2513, 0.25, 0.8777], ["Cl", "8d", 0.112, 0.0206, 0.6847]], "relaxed_in": "r²SCAN", "starting_structure": "a measured one from the Crystallography Open Database"}, "ground_state": {"method": "r²SCAN", "program": "dft", "energy_above_hull_meV_per_atom": 0, "magnetic_order": "none"}, "notes_on_the_results": {"notes": ["By Löwdin's projections, Cl1's p orbital along the axis of Vzz holds 1.63 electrons, and the two across it 1.96 each on average; Cl2's p orbital along the axis of Vzz holds 1.62 electrons, and the two across it 1.96 each on average; Cl4's p orbital along the axis of Vzz holds 1.62 electrons, and the two across it 1.96 each on average. These counts move charge from anions to cations, so they compare only between sites with like neighbours, and to about 0.03 electron. In our tests such counts followed large changes of a gradient, but not always those of about 10%."]}, "run_times": {"this_property": ["r²SCAN single point with electric field gradients (40 atoms, 54 k-points): 19 s on 16 vCPUs (AMD EPYC).", "r²SCAN single point (40 atoms, 54 k-points): 43 s on 16 vCPUs (AMD EPYC).", "Together these used 17 vCPU-minutes."]}}